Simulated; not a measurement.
{"formula": "IrPtGe", "space_group": "F-43m", "property": "relaxed structure and formation energy", "method": {"name": "r²SCAN", "program": "our DFT code", "known_error": "On alloys and other crystals with few anions or none in our tests, it missed measured formation enthalpies by 0.05 eV per atom and volumes by 1.5% on average. Its competing phases and elements may have used any of our builds. Put on one zero, their energies agreed within 0.13 meV per atom in nine of ten, but about one magnetic run in fifty ended in another state."}, "notes": ["A learned potential took the relaxation's first steps, and DFT finished it. No distortion of lower symmetry was looked for, except any that an order of spins or orbitals brings, so the crystal may be unstable against one.", "The values with spin–orbit coupling rest on a further run, with no atom moved. All the others leave it out. In our tests on six compounds, our DFT code and VASP differed by 0.01 eV per atom on average in the coupling's effect on the formation energy.", "The hull is built from a list of measured and predicted phases of these elements, in the same method. Most of those were relaxed by a learned potential and then loosely by DFT, which in a few left the potential's cell as it was.", "In our tests the cohesive energies of 22 transition metals missed by 0.4 eV per atom on average, and a compound carries its elements' errors in proportion.", "The states at the Fermi level are averaged over about 0.1 eV.", "The formation energy is relative to fcc Ir, fcc Pt and diamond Ge.", "Our list of phases has no other structure of this formula, so none was compared."], "values": {"formation_energy_eV_per_atom": -0.295, "energy_above_hull_meV_per_atom": 50, "cohesive_energy_eV_per_atom": 5.86, "band_gap_eV": 0.0, "states_at_fermi_level_per_eV_per_atom": 0.3, "unenhanced_sommerfeld_coefficient_mJ_per_K2_per_mol_of_atoms": 0.72, "density_g_per_cm3": 15.92, "volume_Å3_per_atom": 15.99, "magnetic_order": "none", "formation_energy_with_spin_orbit_eV_per_atom": -0.257, "band_gap_with_spin_orbit_eV": 0.0, "states_at_fermi_level_with_spin_orbit_per_eV_per_atom": 0.32, "dimensions_of_bonding": 3, "is_polar": false, "nearest_neighbours_Å": {"Ir–Ge": 2.5, "Pt–Ge": 2.5}, "neighbours": {"Ir": "4 Ge at 2.50 Å and 6 Pt at 2.88 Å", "Pt": "4 Ge at 2.50 Å and 6 Ir at 2.88 Å", "Ge": "4 Ir at 2.50 Å and 4 Pt at 2.50 Å"}, "lowest_mixture_of_other_formulas": [{"formula": "IrPtGe2", "space_group": "Pmc2_1", "share_of_atoms": 0.444, "formation_energy_eV_per_atom": -0.457, "structure_is_from": "OQMD"}, {"formula": "Pt2Ge", "space_group": "I4/mmm", "share_of_atoms": 0.333, "formation_energy_eV_per_atom": -0.428, "structure_is_by_analogy": true}, {"formula": "Ir", "share_of_atoms": 0.222}], "energy_above_that_mixture_meV_per_atom": 50}, "structure": {"cell": {"a": 5.768}, "sites": [["Ir", "4a", 0, 0, 0], ["Pt", "4b", 0.5, 0.5, 0.5], ["Ge", "4c", 0.25, 0.25, 0.25]], "relaxed_in": "r²SCAN", "before_relaxation": {"source": "a calculated one from the Open Quantum Materials Database", "space_group": "F-43m", "cell": {"a": 5.821}, "sites": [["Ir", "4a", 0, 0, 0], ["Pt", "4b", 0.5, 0.5, 0.5], ["Ge", "4c", 0.25, 0.25, 0.25]]}}, "notes_on_the_results": {"notes": ["No lower state came from starting with parallel spins."]}, "run_times": {"relaxation_and_ground_state": ["The learned potential PET-MAD, first guess at the structure, which DFT may not use (3 atoms): 13 s on 4 vCPUs (AMD EPYC).", "Our DFT code, r²SCAN single point, 4 runs (3 atoms): from 4 s (9×9×9 k-mesh, light settings) to 8 s (9×9×9 k-mesh, spin-polarised, light settings) on 4 vCPUs (AMD EPYC), summing to 23 s.", "Our DFT code, r²SCAN relaxation, 2 runs (3 atoms): 6 s (9×9×9 k-mesh, 5 steps) and 11 s (16×16×16 k-mesh, 4 steps) on 4 vCPUs (AMD EPYC).", "Our DFT code, r²SCAN single point with band energies (3 atoms, 1,024 k-points, bands at 145 k-points): 10 s on 4 vCPUs (AMD EPYC).", "Our DFT code, r²SCAN single point with density of states (3 atoms, 14×14×14 k-mesh): 9 s on 4 vCPUs (AMD EPYC).", "Our DFT code, r²SCAN+SOC single point with density of states (3 atoms, 14×14×14 k-mesh): 17 s on 4 vCPUs (AMD EPYC).", "Together these used 5.9 vCPU-minutes."]}}